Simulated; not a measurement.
{"fragment": "Mo(NH2)(HF)F2", "formula": "MoH3NF3", "face": "β-Mo₂N(001)", "about": "Part of a network of reactions for the thermal atomic layer deposition of Mo2N on itself. The slab was cut from the crystal at rev-vdW-DF2's lattice (a = 4.244, c = 7.987 Å), and is 10.3 Å thick, with its lowest 67% of atoms held and Mo and N outermost. In rev-vdW-DF2 it had the lowest surface energy of 12 endings with the film's own formula, of 8 low-index faces that aren't polar, each in its smallest cell. In rev-vdW-DF2's tests of this slab with Cl, CO and an adatom, a finer k-mesh than the energies' moved an energy of adsorption by up to 0.03 eV (1.3%), a wider cell (where the site was the same) by 0.01 eV (0.4%), and more held layers by 0.01 eV (0.6%), where the percentages are of those energies' mean size. In rev-vdW-DF2 3.5% of the bulk crystal's phonon modes are imaginary, down to 125i cm⁻¹, so it may distort, though this slab didn't. By that functional's static energies this ending would take up more N wherever the film is stable, so a lone fragment here binds to a face that would probably be partly covered. Vibrations are taken on a rigid slab, so by the reduced mass the stretch of a bond to one of its N, other than H's, can be a quarter or more too low. The film is taken to be this form of the crystal, though it may grow in another, or be amorphous.", "method": "Plane-wave PAW DFT. rev-vdW-DF2 made the structures and vibrations, from starts that learned potentials proposed, and r²SCAN+rVV10, optB88-vdW and RPBE are single points on those structures. optB88-vdW is close kin to rev-vdW-DF2, so their agreement shows little, and RPBE has no dispersion, so it binds large fragments too weakly. A star marks what is adsorbed. Each fragment is alone in its cell on a clean face, where a film that grows is crowded and rough. Energies are electronic, with no zero-point energy unless they say so. The slab is Mo72N36, with its lowest 72 atoms held, in a cell of 1.08 nm² by 27.5 Å, with a dipole correction. Its k-mesh is 2×2 shifted for structures and 3×3 shifted for energies, which are extrapolated from a Gaussian smearing of 0.2 eV. Each energy had a search for lower electronic states. rev-vdW-DF2's also tested for a magnet, and the other methods have spin only where it found one. Free molecules and solids were relaxed in rev-vdW-DF2 too, in cells and meshes of their own, and each method has one cutoff for them and the slab. Atoms count as bonded within 1.22 times the sum of their covalent radii plus 0.1 Å, and hollows of different stacking aren't told apart. Wavenumbers are with the slab held still, so by the reduced mass the stretch of a bond to one of its atoms is too low, by up to about half where that atom is much the lighter.", "search": "The learned potential PET-MAD relaxed 112 starts, which were made by docking it at random sites. It then tried 96 changes to the lowest. Another learned potential relaxed 144 more starts. DFT relaxed 4 of the proposed structures.", "known_errors": ["Against 9 binding energies of H, O and small molecules on Ru, Rh and Ir, derived from measurements, the mean absolute error was 0.33 eV (29% of the mean size) in rev-vdW-DF2, 0.49 (43%) in r²SCAN+rVV10, 0.33 (29%) in optB88-vdW and 0.29 (25%) in RPBE. In rev-vdW-DF2, all of them were too strong. RPBE's error is mostly that of NH₃ and two alkanes, which it binds too weakly or not at all. In rev-vdW-DF2, 7 differences between them of over 0.2 eV (0.61 on average) were 25% off, and 100% had the right sign. So rev-vdW-DF2 missed our pass mark (0.2 eV and 25%, with differences under 50% off and 85% right in sign). Trends between faces are barely tested. No measured case had a halogen, a precursor or a large ligand, or was on Mo or a compound.", "In all 26 whole reactions that were checked against tabulated enthalpies (of metal halides, carbonyls and RuO₄), all four methods put the way from the gaseous precursor to the film too far uphill, by a mean 1.6 to 1.9 eV a molecule (47% to 57% of the mean size). Their spread doesn't show this error, and how it's shared among the steps is unknown.", "A random 75 early fragments were searched again, about three times as hard and from another seed. In rev-vdW-DF2 that found a state over 0.1 eV lower (3% of a mean formation energy) in 6 of them, by at most 0.8 eV. The larger ones among them had had about 50 to 65 starts on PET-MAD, where later ones have 112."], "first_starts_that_became_something_else_on_PET-MAD": {"Mo(NH2)F2* + HF*": 23, "Mo(NH2)F3* + H*": 23, "MoH(NH2)F3*": 11, "Mo(NH3)F3*": 11, "others": 15}, "formation_energy_eV": {"reaction": "Mo(solid) + 3 HF(g) + NH3(g) → Mo(NH2)(HF)F2* + 1.5 H2(g)", "rev-vdW-DF2": -3.52, "r²SCAN+rVV10": -4.05, "optB88-vdW": -3.84, "RPBE": -2.08, "range": "1.97 eV, 58% of their mean size (0.53 eV without RPBE)", "signs": "agree"}, "in_rev-vdW-DF2": {"bonded": "Mo to 4 Mo; F to 1 Mo (×2); N to 1 Mo", "bonds_to_the_slab_Å": {"Mo1–Mo(s)": [2.32, 2.77, 2.77, 2.95], "F4–Mo(s)": [2.16], "F5–Mo(s)": [2.05], "N6–Mo(s)": [2.14]}, "own_bonds_Å": {"Mo1–F2": 2.38, "F2–H3": 0.96, "Mo1–F4": 2.1, "Mo1–F5": 2.35, "Mo1–N6": 2.08, "N6–H7": 1.03, "N6–H8": 1.02}, "bader_charge_e": -0.89, "bader_charges_e": {"Mo1": 0.99, "F2": -0.72, "H3": 0.72, "F4": -0.72, "F5": -0.71, "N6": -1.17, "H7": 0.37, "H8": 0.36}, "work_function_eV": {"clean": 4.15, "with_it": 3.99}, "d_band_centre_of_the_bonded_atoms_when_clean_eV": -0.3, "largest_move_of_a_slab_atom_Å": 0.29, "wavenumbers_cm-1": "49 95 124 128 170 175 178 193 209 233 316 390 398 419 536 543 639 714 730 752 1479 3331 3415 3446", "poses_and_their_eV_above_it_on_the_structures_mesh": [["Mo to 4 Mo; F to 1 Mo (×2); N to 1 Mo", 0.0], ["Mo to 4 Mo; F to 1 Mo (×2); N to 1 Mo", 0.12], ["Mo to 4 Mo; F to 1 Mo (×2); N to 1 Mo", 0.27]], "structure_Å": "Mo1 0.00 0.00 1.52; F2 0.04 -0.83 3.75; H3 0.80 -1.33 3.45; F4 1.58 -1.33 1.91; F5 1.62 1.68 1.84; N6 -1.31 1.57 1.92; H7 -0.87 2.34 2.43; H8 -2.23 1.36 2.32; Mo(s) -1.21 -1.16 -0.08; Mo(s) 1.67 1.71 -0.21; Mo(s) -1.26 1.74 -0.22; Mo(s) 1.73 -1.24 -0.25"}, "doubts": ["Some of these results are doubtful; see the notes after them."], "notes_on_the_results": {"doubts": ["In DFT 1 of its 4 starts didn't stay whole, and the lowest of those became Mo(NH2)(HF)F* + F*, so this minimum may be a high and short-lived one, whose energy is no guide to how strongly the face binds it."]}, "run_times": ["a search for a fragment's poses with the learned potential PET-MAD (116 atoms): 1,751 s on 16 vCPUs (Intel Xeon).", "relaxations with a learned potential, and not DFT (116 atoms): 38 s on one shared H100.", "rev-vdW-DF2 relaxation of a slab, 5 runs (108 to 116 atoms): 56 to 651 s each on 16 vCPUs (AMD EPYC, Intel Xeon).", "rev-vdW-DF2 single point on a slab, with a search for lower electronic states, 3 runs (108 to 116 atoms): 31 to 1,487 s each on 16 vCPUs (AMD EPYC, Intel Xeon).", "r²SCAN+rVV10 single point on a slab, with a search for lower electronic states, 2 runs (108 to 116 atoms): 227 to 638 s each on 16 vCPUs (AMD EPYC, Intel Xeon).", "optB88-vdW single point on a slab, with a search for lower electronic states, 2 runs (108 to 116 atoms): 78 to 95 s each on 16 vCPUs (AMD EPYC, Intel Xeon).", "RPBE single point on a slab, with a search for lower electronic states, 2 runs (108 to 116 atoms): 122 to 229 s each on 16 vCPUs (Intel Xeon).", "rev-vdW-DF2 force constants of an adsorbate by finite differences in the DFT code, 2 runs (116 atoms): 514 to 1,441 s each on 16 vCPUs (AMD EPYC, Intel Xeon)."]}